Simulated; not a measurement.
{"formula": "CrPd5Pt2", "space_group": "Pbam", "property": "altermagnetism and spin splitting", "method": {"name": "r²SCAN", "program": "dft", "known_error": "Its classing of a given order agreed with a second analysis for all 137 antiferromagnets in our tests, so it is as sure as the calculated order and structure."}, "notes": ["In the calculated order, spins are opposed in all of the Cr–Cr pairs at 3.92 Å and in none at 5.51 Å. The real crystal's pattern can be another.", "The values leave out spin–orbit coupling.", "The remaining notes are on the crystal's structure and ground state.", "r²SCAN puts the magnetic metals Cr, Fe and Co too low in energy beside many of their compounds, so one that has been made can seem unstable, most of all where that element is among its competing phases.", "r²SCAN can give a metal moments that are too large, or that the real one lacks, and can choose the wrong order."], "structure": {"cell": {"a": 5.511, "b": 11.001, "c": 3.916}, "sites": [["Cr", "2a", 0, 0, 0], ["Pd", "2c", 0, 0.5, 0], ["Pd", "4g", 0.0018, 0.2459, 0], ["Pd", "4h", 0.2498, 0.8747, 0.5], ["Pt", "4h", 0.2461, 0.121, 0.5]], "relaxed_in": "r²SCAN", "starting_structure": "a calculated one from the Alexandria database"}, "values": {"is_altermagnet": false, "largest_spin_moment_within_a_sphere_μB": 3.12, "best_other_order_less_best_altermagnet_meV_per_magnetic_atom": -52}, "ground_state": {"method": "r²SCAN", "program": "dft", "energy_above_hull_meV_per_atom": 19, "magnetic_order": "antiferromagnetic"}, "notes_on_the_results": {"notes": ["It isn't an altermagnet, since a translation takes one spin's atoms to the other's, which makes the two spins' bands the same at every k-point. Of the orders that were searched, the best altermagnet lies 52 meV per Cr higher. That compares the best order of each sort on the structure and k-points of the search's rougher runs, and so leaves out what each gains by relaxing."]}}